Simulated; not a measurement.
{"formula": "Zr3GeO8", "space_group": "I-42m", "property": "point defect", "of": {"defect": "interstitial H"}, "method": {"name": "HSE06 supercell at one k-point, with the atoms relaxed from where r²SCAN left them after a search in PBEsol, and corrected for its size, with r²SCAN's changes of energy in a larger supercell of 144 atoms", "program": "VASP 6.6.1, with our DFT code for the band gap and the permittivities, and pydefect 0.10.1 for the correction", "known_error": "Hydrogen's levels were 0.09 eV from measured ones on average in eight semiconductors, though in wide gaps it came out deep where a shallow state is also seen; those tests had no larger supercell and no relaxation in the hybrid."}, "notes": ["Charges from +1 to −1 were calculated, in a supercell of 60 atoms whose images lie 9.5 Å apart. There, at one mean-value k-point, away from Γ, VASP relaxed 17 defect structures with PBEsol, and then, with r²SCAN, the best at each charge that the defect held. A relaxation stops, often at its first step in the second functional, once it is predicted to gain under 4 meV more in the first or 8 meV in the second, and that gain is counted. One that runs out of steps may have up to 50 meV left. The size correction (after Kumagai and Oba) uses a static permittivity of 16 to 27 by axis.", "Only its likeliest places were calculated, so a lower one may have been missed. Only the nearest neighbours are listed, so longer bonds may be left out.", "The remaining notes are on the crystal's structure and ground state.", "The gap in r²SCAN is typically 20 to 30% too narrow, by our tests."], "caution": "Some of these results are doubtful; see the notes after them.", "values": {"host_band_gap_eV": 5.72, "stable_charges": [1, -1], "transition_levels": [{"charges": "+1/-1", "above_valence_band_eV": 4.29, "below_conduction_band_eV": 1.44}]}, "structure": {"cell": {"a": 5.015, "c": 10.493}, "sites": [["Zr", "2a", 0, 0, 0], ["Zr", "4d", 0, 0.5, 0.25], ["Ge", "2b", 0, 0, 0.5], ["O", "8i", 0.1961, 0.1961, 0.1598], ["O", "8i", 0.2132, 0.2132, 0.4113]], "relaxed_in": "r²SCAN", "starting_structure": "a measured one from the Crystallography Open Database"}, "ground_state": {"method": "r²SCAN", "program": "our DFT code", "energy_above_hull_meV_per_atom": 2, "magnetic_order": "none"}, "notes_on_the_results": {"notes": ["VASP then relaxed the perfect cell and four of the defect's structures in HSE06, on the same lattice. The perfect cell's atoms hardly moved. The valence-band top is the perfect cell's highest level, moved by r²SCAN's step from its k-point to the true top, and the gap of 5.7 eV is HSE06's by our DFT code.", "With r²SCAN, VASP also relaxed the states that are stable or nearly so in a larger supercell, of 144 atoms whose images lie 11.9 Å apart, and corrected them likewise. That changed their energies by −0.02 eV at +1, −0.01 eV at 0 and +0.02 eV at −1. HSE06 wasn't run in that cell, and its energies at those charges are given the same changes.", "As the Fermi level rises through the gap, the defect's charge goes from +1 to −1. (+1/−1) lies 4.29 eV above the valence-band top and 1.44 eV below the conduction-band bottom. It takes more than one electron at once (negative U), and there the charge 0 lies 1.18 eV higher.", "Counting from the valence-band top, the study from r²SCAN's energies, in the same gap, has (+1/−1) at 4.19 eV.", "At a charge of +1, it has 1 O at 1.00 Å. At a charge of −1, it has 2 Zr at 2.00 to 2.11 Å and 4 O at 2.08 to 2.27 Å.", "The defect's own relaxation in HSE06 gained 0.01 eV at +1, 0.01 eV at 0 and 0.01 eV at −1.", "From H₂ gas at 1000 K and 1 bar, whatever else that would form, H⁺ costs −1.90 eV with the Fermi level at the valence-band top.", "HSE06 often makes so wide a gap too narrow, by a few tenths of an eV or, in the widest, by over 2 eV, so levels may lie further from one edge or both than is given, and one just inside the true gap may be missed."]}, "run_times": {"this_property": ["Our DFT code, r²SCAN single point (12 atoms, 75 k-points): 4 s on 4 vCPUs (AMD EPYC 9R45).", "Our DFT code, HSE06 single point with band energies (12 atoms, 75 k-points, bands at 6 k-points): 53 s on 16 vCPUs (AMD EPYC).", "Our DFT code, r²SCAN single point with band energies (12 atoms, 147 k-points, bands at 4 k-points): 10 s on 4 vCPUs (Intel Xeon 6975P-C).", "Our DFT code, r²SCAN DFPT Γ-point phonons, permittivity and Born charges with their ground state (12 atoms, 75 k-points, 75-point k-mesh for the density and further k-points of its own for the field's response): 77 s on 4 vCPUs (Intel Xeon Platinum 8488C).", "pydefect, finite-size charge corrections, 29 runs: 2 to 3 s each on 4 vCPUs, summing to 59 s.", "Its runs, timed or not, include those on the perfect crystal, and the semilocal search for the defect's structures."]}}